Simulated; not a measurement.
{"formula": "Co2Rh3Ir3", "space_group": "Immm", "property": "magnetocrystalline anisotropy and orbital moments", "method": {"name": "r²SCAN with spin–orbit coupling, in the projected form, by second variation, summed by tetrahedra", "program": "dft", "known_error": "On 20 ferromagnetic metals in our tests, given their measured structures and orders, it had the measured easy direction for 16 and the anisotropy constant within a factor of two for 10, but another order can reverse its sign. r²SCAN has no unique form for spins that can tilt. On 60 random magnets with small cells, in the DFT code but with smearing, older PAW data and coarser k-meshes, the spin–orbit part in its multicollinear form, which we trust less, differed from the projected form's by a median of 21%, and had the other sign for 6. In the projected form, second variation came within 10% of self-consistent runs for 56 of the 58 of those that had both."}, "notes": ["The anisotropy field is 2K/M, the magnetic hardness is √(K/μ₀M²), and the bound on the energy product is for a coercivity as large as that field.", "With so heavy an element, second variation can be a third off a self-consistent result.", "The anisotropy is for 0 K, and includes the dipolar energy. We haven't tested the orbital moments against measurements.", "An element's sites are numbered as they come in the structure.", "The remaining notes are on the crystal's structure and ground state.", "r²SCAN puts the magnetic metals Cr, Fe and Co too low in energy beside many of their compounds, so one that has been made can seem unstable, most of all where that element is among its competing phases.", "r²SCAN can give a metal moments that are too large, or that the real one lacks, and can choose the wrong order."], "structure": {"cell": {"a": 3.804, "b": 3.811, "c": 14.638}, "sites": [["Co", "4i", 0, 0, 0.249], ["Rh", "2a", 0, 0, 0], ["Rh", "4j", 0.5, 0, 0.1298], ["Ir", "2c", 0.5, 0.5, 0], ["Ir", "4j", 0.5, 0, 0.3689]], "relaxed_in": "r²SCAN", "starting_structure": "a calculated one from the Alexandria database"}, "values": {"anisotropy_constant_MJ_per_m3": 1.81, "anisotropy_energy_meV_per_magnetic_atom": 0.6, "easy_axis": "c", "hard_axis": "b", "direction_is_clear_of_the_k_point_error": true, "anisotropy_field_T": 9.1, "magnetic_hardness_parameter": 3.02, "bound_on_the_energy_product_kJ_per_m3": 50, "spin_magnetisation_T": 0.5, "orbital_moments_μB": {"spins along c": {"Co": 0.079, "Rh1": 0.011, "Rh2": 0.011, "Ir1": 0.038, "Ir2": 0.029}, "spins along a": {"Co": 0.093, "Rh1": -0.019, "Rh2": 0.024, "Ir1": 0.034, "Ir2": 0.02}}}, "ground_state": {"method": "r²SCAN", "program": "dft", "energy_above_hull_meV_per_atom": 50, "magnetic_order": "ferromagnetic"}, "notes_on_the_results": {"notes": ["Spin–orbit coupling is added to the collinear state by second variation. In r²SCAN the spin moments within atomic spheres are Co 2.05, Rh1 −0.25, Rh2 0.25, Ir1 −0.16, Ir2 0.28 μB.", "The easiest direction is c. Spins along a cost 0.60 meV per magnetic atom more, and along b, the hardest, 0.73. The barrier between the first two is K = 1.81 MJ/m³, to within about 0.16 from the k-points and how they are summed.", "In meV per magnetic atom, the energy along a less that along c is made of +0.59 from spin–orbit coupling in second variation with smearing, +0.06 from removing the smearing and −0.05 from the dipolar fields between the atoms (without a sample's shape). Half the change in each element's spin–orbit energy is Co −0.43, Rh +0.59, Ir +0.48. That splits what two elements cause together equally between them, and would add up to the first part if second order were exact.", "Orbital moments are means over a site's atoms, projected on orthogonalised (Löwdin) atomic orbitals, in second variation, and positive where parallel to the atom's spin.", "The dipolar part is summed over the spin density of the run without spin–orbit coupling. It leaves out each atom's field on itself, taking an atom to be all the points that lie nearest to it.", "In its projected form, r²SCAN sees the spin density only along the direction that is being tested, so a tilt of the spins away from that direction has no exchange field.", "The finest k-mesh has 12,960 points. The directions' energies are summed on it by tetrahedra, which have no smearing but converge more slowly with the k-mesh. The density, the spin and orbital moments and the elements' shares have a Gaussian smearing of 0.1 eV. The PAW data and the cutoff, of 627 eV, are the defaults of the DFT code."]}, "run_times": {"this_property": ["r²SCAN single point (8 atoms, 480 k-points, spin-polarised): 48 s on 8 vCPUs (Intel Xeon).", "NumPy and SciPy, dipolar sum over the spin density: 4 s on 8 vCPUs (Intel Xeon).", "r²SCAN single point with force-theorem magnetic anisotropy, continued from the converged state, 2 runs (8 atoms, 480 k-points, spin-polarised): 3.3 min (3,840-point k-mesh for the non-self-consistent bands) and 6.9 min (12,960-point k-mesh for the non-self-consistent bands) on 8 vCPUs (Intel Xeon).", "Together these used 88 vCPU-minutes."]}}